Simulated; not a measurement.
{"formula": "K3B6O10Br", "space_group": "R3m", "property": "the gap and the moments in a hybrid functional", "method": {"name": "a hybrid functional, starting from the crystal as relaxed in r²SCAN", "program": "dft", "settings": {"hybrid": "r2SCAN0"}, "run_in": "r²SCAN0", "as_run": ["The DFT code calculated the crystal as relaxed in r²SCAN, with no atom moved, in r²SCAN0, which has 25% exact exchange at every range, with the rest of exchange and correlation from r²SCAN."], "in_general": "Bands and any moments are made self-consistent in the hybrid from the ground state's magnetic order, with atoms held and without spin–orbit coupling. The less a crystal screens, the more exact exchange it needs. In our tests against 125 nonmagnetic solids' measured gaps, HSE06 was mostly nearer where PBE0 gave under 5 eV, which averaged 0.5 too wide. PBE0 was nearer above. Beyond 6.5 eV both fell short. The DFT code gives the levels and the moments, and our own scripts find the band edges among them."}, "notes": ["The DFT code calculated the crystal as relaxed in r²SCAN, with no atom moved, in r²SCAN0, which has 25% exact exchange at every range, with the rest of exchange and correlation from r²SCAN."], "values": {"band_gap_by_r²SCAN0_in_eV": 7.69}, "structure": {"cell": {"a": 10.114, "c": 8.859}, "sites": [["K", "9b", 0.1527, 0.8473, 0], ["B", "9b", 0.1501, 0.8499, 0.5538], ["B", "9b", 0.2461, 0.7539, 0.3359], ["O", "3a", 0, 0, 0.6624], ["O", "9b", 0.2222, 0.7778, 0.4928], ["O", "18c", 0.1002, 0.4328, 0.2572], ["Br", "3a", 0, 0, 0.2205]], "relaxed_in": "r²SCAN", "starting_structure": "a measured one from the Crystallography Open Database"}, "notes_on_the_results": {"notes": ["Band gap (r²SCAN0): 7.69 eV, direct, at Γ. r²SCAN's own gap is 5.93 eV, and direct."]}, "run_times": {"this_calculation": ["r²SCAN0 single point with band energies (20 atoms, 3×3×3 k-mesh, bands at 3 k-points): 18 s on 16 vCPUs (AMD EPYC)."]}}